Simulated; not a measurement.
{"formula": "CaLaNiRh", "space_group": "Amm2", "property": "electric field gradients and quadrupole couplings", "method": {"name": "r²SCAN", "program": "our DFT code", "known_error": "In our tests on 74 crystals, 83 quadrupole couplings of various elements lay typically 10% from the measured ones, and within 25% four times in five, though small ones can be far off."}, "notes": ["The gradients are for atoms at rest. Vzz is the tensor's principal value of largest size. A coupling is the size of eQVzz/h, for the isotope's tabulated quadrupole moment Q (Stone, IAEA, INDC(NDS)-0833, 2021).", "The gradient at Ni is less sure than the known error says. In our repeats of gradients over 0.3 × 10²¹ V/m² that passed our other checks, our DFT code's and VASP's sizes differed by over a quarter at 17 of 48 sites of Ni and 12 of 44 of Ir, against 4% of all others."], "caution": "Some of these results are doubtful; see the notes after them.", "structure": {"cell": {"a": 4.125, "b": 4.074, "c": 10.793}, "sites": [["Ca", "2a", 0, 0, 0], ["La", "2b", 0.5, 0, 0.2816], ["Ni", "2b", 0.5, 0, 0.5779], ["Rh", "2a", 0, 0, 0.7082]], "relaxed_in": "r²SCAN", "starting_structure": "a calculated one from the Alexandria database"}, "values": {"sites": {"Ca": {"Vzz_1e21_V_per_m2": 1.57, "asymmetry": 0.47, "isotope": "43Ca", "quadrupole_coupling_size_MHz": 1.55, "highest_NQR_line_MHz": 0.325}, "La": {"Vzz_1e21_V_per_m2": -2.46, "asymmetry": 0.35, "Vzz_axis": "along b", "isotope": "139La", "quadrupole_coupling_size_MHz": 12.3, "highest_NQR_line_MHz": 2.59}, "Ni": {"Vzz_1e21_V_per_m2": -3.14, "asymmetry": 0.43, "isotope": "61Ni", "quadrupole_coupling_size_MHz": 12.3, "highest_NQR_line_MHz": 6.34}, "Rh": {"Vzz_1e21_V_per_m2": 5.55, "asymmetry": 0.94}}}, "ground_state": {"method": "r²SCAN", "program": "our DFT code", "energy_above_hull_meV_per_atom": 63, "magnetic_order": "none"}, "notes_on_the_results": {"notes": ["At Ca, Ni and Rh, a coarser mesh of k-points may change the gradient by up to a quarter, or by 0.04 × 10²¹ V/m² where it is small.", "Where the asymmetry is near 1, Vzz's sign and axis say little."]}, "run_times": {"this_property": ["Our DFT code, r²SCAN single point with electric field gradients, 2 runs (4 atoms): 24 s (4,500 k-points) and 54 s (11,520 k-points) on 16 vCPUs (AMD EPYC)."]}}